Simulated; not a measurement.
{"formula": "Zn(N3)2", "space_group": "C2", "property": "band gap", "method": {"name": "HSE06, without phonons or spin–orbit coupling, but for the values that name the coupling", "program": "dft"}, "notes": ["Coordinates of k are in the reciprocal axes of the conventional cell.", "The remaining notes are on the crystal's structure and ground state.", "r²SCAN makes azides too stable beside N₂. So an azide can seem stable though the real one would release energy by giving off N₂."], "values": {"band_gap_eV": 4.98, "gap_type": "indirect, but nearly direct", "valence_top_at": "zone-boundary point k = (1, 0, 0)", "conduction_bottom_at": "Γ", "least_direct_gap_eV": 5.01, "least_direct_gap_at": "zone-boundary point k = (1, 0, 0)", "band_gap_with_spin_orbit_eV": 4.98}, "structure": {"cell": {"a": 10.97, "b": 5.635, "c": 7.185, "beta": 117.37}, "sites": [["Zn", "4c", 0.1412, 0, 0.931], ["N", "2a", 0, 0.4399, 0], ["N", "2a", 0, 0.641, 0], ["N", "2a", 0, 0.8579, 0], ["N", "2b", 0, 0.1806, 0.5], ["N", "4c", 0.0848, 0.1899, 0.6738], ["N", "4c", 0.1555, 0.6727, 0.4965], ["N", "4c", 0.1875, 0.6871, 0.6706], ["N", "4c", 0.2191, 0.7072, 0.856]], "relaxed_in": "r²SCAN", "starting_structure": "a calculated one from the Materials Cloud three-dimensional crystals database, as copied in the data set Massive Atomic Diversity"}, "ground_state": {"method": "r²SCAN", "program": "dft", "energy_above_hull_meV_per_atom": 415, "band_gap_eV": 3.97, "magnetic_order": "none"}, "notes_on_the_results": {"notes": ["Spin–orbit coupling doesn't change the gap in r²SCAN on this structure, and so is taken not to change HSE06's."], "on_the_method": {"known_error": "In our tests on crystals other than halides to which it gave 4 to 6 eV, HSE06 missed 14 measured band gaps by 0.4 eV on average, nearly always too narrow, and 28 edges of absorption by as much, either way."}}, "run_times": {"this_property": ["HSE06 single point with band energies (14 atoms, 30 k-points, bands at 2 k-points): 15 s on 16 vCPUs (AMD EPYC).", "r²SCAN+SOC single point with band energies (14 atoms, 48 k-points, with a search for the band edges over many further k-points): 26 s on 16 vCPUs (AMD EPYC).", "Together these used 11 vCPU-minutes.", "Of these, the runs added for a study of the band edges with spin–orbit coupling (methods run: r²SCAN+SOC) used 6.9 vCPU-minutes.", "A calculation may also rest on runs that weren't added for it."]}}